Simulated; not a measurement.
{"formula": "NaCuCo2F8", "space_group": "Cmmm", "property": "relaxed structure and formation energy", "method": {"name": "r²SCAN+U (U = 2.3 eV on Co)", "program": "dft", "known_error": "On oxides and halides with a U in our tests, it missed measured formation enthalpies by 0.03 eV per atom and volumes by 1% on average. Its competing phases and elements may have used any of our builds. Put on one zero, their energies agreed within 0.13 meV per atom in nine of ten, but about one magnetic run in fifty ended in another state."}, "notes": ["A learned potential took the relaxation's first steps, and DFT finished it. No distortion of lower symmetry was looked for, except any that an order of spins or orbitals brings, so the crystal may be unstable against one.", "The hull is built from a list of measured and predicted phases of these elements, in the same method. Most of those were relaxed by a learned potential and then loosely by DFT, which in a few left the potential's cell as it was.", "The energies of the metals with a U, and of O₂, F₂ and Cl₂, each have a shift that is fitted to measured formation enthalpies.", "In our tests on fluorides of Cr and Co, the method favoured the metal's higher valence by about 0.2 eV per metal atom, which bears on the energy above the hull.", "The states at the Fermi level are averaged over about 0.1 eV.", "A label such as F1 counts that element's sites, in the structure's order.", "The formation energy is relative to bcc Na, fcc Cu, Co's fitted energy and F₂'s fitted energy.", "Our list of phases has no other structure of this formula, so none was compared.", "r²SCAN+U can choose the wrong magnetic order, or give one to a crystal that really has none."], "caution": "Some of these results are doubtful; see the notes after them.", "values": {"formation_energy_eV_per_atom": -2.266, "energy_above_hull_meV_per_atom": 30, "band_gap_eV": 0.0, "states_at_fermi_level_per_eV_per_atom": 0.53, "unenhanced_sommerfeld_coefficient_mJ_per_K2_per_mol_of_atoms": 1.26, "density_g_per_cm3": 4.22, "volume_Å3_per_atom": 11.68, "magnetic_order": "ferrimagnetic", "kind_of_order_is_decided_in_this_method": true, "net_moment_μB_per_formula_unit": 4.65, "dimensions_of_bonding": 3, "is_polar": false, "nearest_neighbours_Å": {"Cu–F": 1.91, "Co–F": 1.98, "Na–F": 2.16}, "neighbours": {"Na": "6 F (2 at 2.16 and 4 at 2.22 Å) [NaF₆ octahedron, angles 73 to 107°]", "Cu": "6 F (4 at 1.91 and 2 at 2.03 Å) [CuF₆ octahedron]", "Co": "6 F (2 at 1.98, 2 at 2.00 and 2 at 2.06 Å) [CoF₆ octahedron, angles 75 to 102°]", "F1": "2 Co at 2.00 Å and 1 Na at 2.16 Å", "F2": "1 Cu at 2.03 Å and 2 Co at 2.06 Å", "F3": "1 Cu at 1.91 Å, 1 Co at 1.98 Å (Cu–F–Co 139°) and 1 Na at 2.22 Å"}, "shortest_distances_of_other_pairs_Å": {"Co–Co": 3.13, "Na–Cu": 3.16, "Cu–Co": 3.64, "Na–Co": 3.65}, "lowest_mixture_of_other_formulas": [{"formula": "NaCoF4", "space_group": "P2_1/c", "share_of_atoms": 0.5, "formation_energy_eV_per_atom": -2.486, "structure_is_by_analogy": true}, {"formula": "CoF2", "space_group": "P4_2/mnm", "share_of_atoms": 0.25, "formation_energy_eV_per_atom": -2.363, "structure_is_from": "the Materials Project"}, {"formula": "CuF2", "space_group": "P2_1/c", "share_of_atoms": 0.25, "formation_energy_eV_per_atom": -1.847, "structure_is_from": "the Materials Project"}], "energy_above_that_mixture_meV_per_atom": 30}, "structure": {"cell": {"a": 6.577, "b": 6.754, "c": 6.312}, "sites": [["Na", "2a", 0, 0, 0], ["Cu", "2d", 0, 0, 0.5], ["Co", "4l", 0, 0.5, 0.2519], ["F", "4i", 0, 0.3205, 0], ["F", "4j", 0, 0.3011, 0.5], ["F", "8o", 0.2008, 0, 0.2819]], "relaxed_in": "r²SCAN+U (U = 2.3 eV on Co)", "before_relaxation": {"source": "a calculated one from the Alexandria database", "space_group": "Cmmm", "cell": {"a": 6.61, "b": 7.094, "c": 6.333}, "sites": [["Na", "2a", 0, 0, 0], ["Cu", "2d", 0, 0, 0.5], ["Co", "4l", 0, 0.5, 0.2541], ["F", "4i", 0, 0.3265, 0], ["F", "4j", 0, 0.3172, 0.5], ["F", "8o", 0.2053, 0, 0.2726]]}}, "notes_on_the_results": {"notes": ["Through its 6 F, Na shares edges with 2 Cu, and corners with 8 Co. Through its 6 F, Cu shares edges with 2 Na, and corners with 8 Co. Through its 6 F, Co shares edges with 2 Co, and corners with 4 Na and 4 Cu.", "Occupations of the d shells' natural orbitals, out of 1 for each spin, with U = 2.3 eV on Co: Co, majority 1.00 × 3, 0.99, 0.97 and minority 1.00, 0.87, 0.11, 0.10, 0.04.", "The electrons with a U may settle in several states, and this is the lowest that a search found in this cell.", "Its Fermi level lies about 0.3 eV below a gap of about 0.4 eV, with 1 hole between them for every 12 atoms.", "The crystal comes out as a metal with its U, which suits insulators: a U favours moments, and an order of charges or orbitals that would open a gap can be missed."]}, "run_times": {"relaxation_and_ground_state": ["The learned potential PET-OMat, first guess at the structure, which DFT may not use (12 atoms): 10 s on 4 vCPUs (AMD EPYC).", "r²SCAN+U single point, 12 runs (12 atoms): from 12 s (32 k-points, spin-polarised, light settings) to 43 s (192 k-points, spin-polarised, light settings) on 4 vCPUs (Intel Xeon), summing to 4.5 min.", "r²SCAN+U single point, 14 runs (spin-polarised): from 13 s (24 atoms, 5×5×5 k-mesh, light settings) to 62 s (24 atoms, 320 k-points) on 16 vCPUs (Intel Xeon), summing to 6.3 min.", "r²SCAN+U search for the lowest filling of the orbitals, 2 runs (12 atoms, 3×3×3 k-mesh, spin-polarised, light settings): 19 s to 2.2 min each on 4 vCPUs (Intel Xeon).", "r²SCAN+U relaxation, 3 runs (spin-polarised): from 23 s (12 atoms, 256 k-points, 6 steps) to 58 s (24 atoms, 128 k-points, 6 steps) on 16 vCPUs (Intel Xeon), summing to 1.9 min.", "r²SCAN+U single point with band energies, 2 runs (12 atoms, 640 k-points, spin-polarised): 15 s (bands at 260 k-points) and 28 s (bands at 8 k-points) on 16 vCPUs.", "Together these used 2.9 vCPU-hours."]}}